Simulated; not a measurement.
{"formula": "AuSb2P", "space_group": "Cm", "property": "relaxed structure and formation energy", "method": {"name": "r²SCAN", "program": "dft", "known_error": "On compounds other than oxides and halides in our tests, it missed measured formation enthalpies by 0.06 eV per atom and volumes by 1.6% on average. Its competing phases and elements may have used any of our builds. Put on one zero, their energies agreed within 0.13 meV per atom in nine of ten, but about one magnetic run in fifty ended in another state."}, "notes": ["A learned potential took the relaxation's first steps, and DFT finished it. No distortion of lower symmetry was looked for, except any that an order of spins or orbitals brings, so the crystal may be unstable against one.", "The values with spin–orbit coupling rest on a further run, with no atom moved. All the others leave it out.", "The hull is built from a list of measured and predicted phases of these elements, in the same method. Most of those were relaxed by a learned potential and then loosely by DFT, which in a few left the potential's cell as it was.", "In our tests the cohesive energies of 22 transition metals missed by 0.4 eV per atom on average, and a compound carries its elements' errors in proportion.", "The states at the Fermi level are averaged over about 0.1 eV.", "A label such as Sb1 counts that element's sites, in the structure's order.", "The formation energy is relative to fcc Au, rhombohedral Sb and black P (measured enthalpies usually start from red P or else from white P, which lies higher).", "Our list of phases has no other structure of this formula, so none was compared."], "structure": {"cell": {"a": 11.898, "b": 3.811, "c": 4.343, "beta": 109.94}, "sites": [["Au", "2a", 0, 0, 0], ["Sb", "2a", 0.2469, 0, 0.1842], ["Sb", "2a", 0.5154, 0, 0.5165], ["P", "2a", 0.7747, 0, 0.8176]], "relaxed_in": "r²SCAN", "before_relaxation": {"source": "a calculated one from the Alexandria database", "space_group": "Cm", "cell": {"a": 12.023, "b": 3.83, "c": 4.35, "beta": 110.2}, "sites": [["Au", "2a", 0, 0, 0], ["Sb", "2a", 0.2479, 0, 0.1882], ["Sb", "2a", 0.5184, 0, 0.5188], ["P", "2a", 0.7743, 0, 0.8134]]}}, "values": {"formation_energy_eV_per_atom": 0.034, "energy_above_hull_meV_per_atom": 118, "cohesive_energy_eV_per_atom": 2.94, "band_gap_eV": 0.0, "states_at_fermi_level_per_eV_per_atom": 0.31, "unenhanced_sommerfeld_coefficient_mJ_per_K2_per_mol_of_atoms": 0.73, "density_g_per_cm3": 8.46, "volume_Å3_per_atom": 23.14, "magnetic_order": "none", "formation_energy_with_spin_orbit_eV_per_atom": 0.031, "band_gap_with_spin_orbit_eV": 0.0, "states_at_fermi_level_with_spin_orbit_per_eV_per_atom": 0.31, "dimensions_of_bonding": 3, "is_polar": true, "nearest_neighbours_Å": {"Au–P": 2.52, "Sb–P": 2.58, "Au–Sb": 2.77}, "neighbours": {"Au": "1 P at 2.52 Å and 5 Sb (1 at 2.77, 2 at 2.89 and 2 at 2.90 Å)", "Sb1": "4 P (2 at 2.58 and 2 at 3.27 Å), 1 Au at 2.77 Å and 1 Sb at 3.02 Å [SbP₄, all to one side, with angles of 71, 95 and 163°]", "Sb2": "4 Au (2 at 2.89 and 2 at 2.90 Å), 1 P at 2.91 Å and 1 Sb at 3.02 Å", "P": "1 Au at 2.52 Å and 5 Sb (2 at 2.58, 1 at 2.91 and 2 at 3.27 Å) [PAuSb₅ octahedron, uneven bonds, angles 71 to 99°]"}, "shortest_distances_of_other_pairs_Å": {"Au–Au": 3.81}, "lowest_mixture_of_other_formulas": [{"formula": "Au2P3", "space_group": "C2/m", "share_of_atoms": 0.417, "formation_energy_eV_per_atom": -0.166, "structure_is_from": "the Materials Project"}, {"formula": "Sb", "share_of_atoms": 0.333}, {"formula": "AuSb2", "space_group": "Pa-3", "share_of_atoms": 0.25, "formation_energy_eV_per_atom": -0.059, "structure_is_from": "the Materials Project"}], "energy_above_that_mixture_meV_per_atom": 118}, "notes_on_the_results": {"notes": ["Through its 4 P, Sb1 shares edges with 4 Sb, and corners with 8 Sb (Sb–P–Sb 80 to 163°). Through its 1 P, Sb2 shares corners with 4 Sb (Sb–P–Sb 80 to 86°). That count leaves out Au.", "No moments survive from a start with parallel spins."]}, "run_times": {"relaxation_and_ground_state": ["The learned potential PET-MAD, first guess at the structure, which DFT may not use (4 atoms): 12 s on 4 vCPUs (Intel Xeon).", "r²SCAN single point, 3 runs (4 atoms): from 10 s (100 k-points, spin-polarised) to 22 s (360 k-points, spin-polarised, light settings) on 4 vCPUs (Intel Xeon), summing to 45 s.", "r²SCAN relaxation (4 atoms, 400 k-points, 8 steps): 48 s on 4 vCPUs (Intel Xeon).", "r²SCAN relaxation (4 atoms, 2,700 k-points, 7 steps): 62 s on 16 vCPUs (Intel Xeon).", "r²SCAN single point with band energies (4 atoms, 480 k-points, bands at 684 k-points): 14 s on 16 vCPUs (Intel Xeon).", "r²SCAN single point with density of states (4 atoms, 1,625 k-points): 28 s on 16 vCPUs (Intel Xeon).", "r²SCAN+SOC single point with density of states (4 atoms, 1,625 k-points): 90 s on 16 vCPUs (Intel Xeon).", "Together these used 59 vCPU-minutes."]}}